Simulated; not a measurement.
{"formula": "C12H13Br2OP", "space_group": "Cc", "property": "electric field gradients and quadrupole couplings", "method": {"name": "r²SCAN+rVV10", "program": "dft", "known_error": "In our tests on 74 crystals, 83 quadrupole couplings of various elements lay typically 10% from the measured ones, and within 25% four times in five, though small ones can be far off."}, "notes": ["The gradients are for atoms at rest. Vzz is the tensor's principal value of largest size. A coupling is the size of eQVzz/h, for the isotope's tabulated quadrupole moment Q (Stone, IAEA, INDC(NDS)-0833, 2021). A site's number counts its element's sites in the structure's order.", "Our tests had no ²H. Where water or a CH₃, NH₃ or NH₄ group turns, a measured coupling is an average, and can be far smaller.", "The remaining notes are on the crystal's structure and ground state.", "In a crystal of molecules, the gap in r²SCAN+rVV10 was typically 35 to 45% narrower than by G₀W₀ in our tests."], "caution": "Some of these results are doubtful; see the notes after them.", "values": {"sites": {"C1": {"Vzz_1e21_V_per_m2": 3.05, "asymmetry": 0.11}, "C2": {"Vzz_1e21_V_per_m2": 3.45, "asymmetry": 0.07}, "C3": {"Vzz_1e21_V_per_m2": 4.57, "asymmetry": 0.29}, "C4": {"Vzz_1e21_V_per_m2": 0.87, "asymmetry": 0.35}, "C5": {"Vzz_1e21_V_per_m2": 2.48, "asymmetry": 0.7}, "C6": {"Vzz_1e21_V_per_m2": 2.32, "asymmetry": 0.79}, "C7": {"Vzz_1e21_V_per_m2": 4.47, "asymmetry": 0.13}, "C8": {"Vzz_1e21_V_per_m2": 0.82, "asymmetry": 0.32}, "C9": {"Vzz_1e21_V_per_m2": 1.97, "asymmetry": 0.69}, "C10": {"Vzz_1e21_V_per_m2": 3.22, "asymmetry": 0.16}, "C11": {"Vzz_1e21_V_per_m2": 3.21, "asymmetry": 0.15}, "C12": {"Vzz_1e21_V_per_m2": 3.31, "asymmetry": 0.06}, "H1": {"Vzz_1e21_V_per_m2": 2.92, "asymmetry": 0.06, "isotope": "2H", "quadrupole_coupling_size_MHz": 0.202, "highest_NQR_line_MHz": 0.154}, "H2": {"Vzz_1e21_V_per_m2": 2.87, "asymmetry": 0.04, "isotope": "2H", "quadrupole_coupling_size_MHz": 0.198, "highest_NQR_line_MHz": 0.151}, "H3": {"Vzz_1e21_V_per_m2": 2.73, "asymmetry": 0.04, "isotope": "2H", "quadrupole_coupling_size_MHz": 0.189, "highest_NQR_line_MHz": 0.144}, "H4": {"Vzz_1e21_V_per_m2": 2.73, "asymmetry": 0.03, "isotope": "2H", "quadrupole_coupling_size_MHz": 0.189, "highest_NQR_line_MHz": 0.143}, "H5": {"Vzz_1e21_V_per_m2": 2.55, "asymmetry": 0.04, "isotope": "2H", "quadrupole_coupling_size_MHz": 0.177, "highest_NQR_line_MHz": 0.134}, "H6": {"Vzz_1e21_V_per_m2": 2.83, "asymmetry": 0.04, "isotope": "2H", "quadrupole_coupling_size_MHz": 0.196, "highest_NQR_line_MHz": 0.149}, "H7": {"Vzz_1e21_V_per_m2": 2.83, "asymmetry": 0.04, "isotope": "2H", "quadrupole_coupling_size_MHz": 0.196, "highest_NQR_line_MHz": 0.149}, "H8": {"Vzz_1e21_V_per_m2": 2.88, "asymmetry": 0.05, "isotope": "2H", "quadrupole_coupling_size_MHz": 0.199, "highest_NQR_line_MHz": 0.152}, "H9": {"Vzz_1e21_V_per_m2": 2.71, "asymmetry": 0.03, "isotope": "2H", "quadrupole_coupling_size_MHz": 0.187, "highest_NQR_line_MHz": 0.142}, "H10": {"Vzz_1e21_V_per_m2": 2.78, "asymmetry": 0.03, "isotope": "2H", "quadrupole_coupling_size_MHz": 0.192, "highest_NQR_line_MHz": 0.146}, "H11": {"Vzz_1e21_V_per_m2": 2.72, "asymmetry": 0.04, "isotope": "2H", "quadrupole_coupling_size_MHz": 0.188, "highest_NQR_line_MHz": 0.143}, "H12": {"Vzz_1e21_V_per_m2": 2.83, "asymmetry": 0.06, "isotope": "2H", "quadrupole_coupling_size_MHz": 0.196, "highest_NQR_line_MHz": 0.15}, "H13": {"Vzz_1e21_V_per_m2": 2.85, "asymmetry": 0.05, "isotope": "2H", "quadrupole_coupling_size_MHz": 0.197, "highest_NQR_line_MHz": 0.15}, "P": {"Vzz_1e21_V_per_m2": 2.45, "asymmetry": 1.0}, "O": {"Vzz_1e21_V_per_m2": 8.06, "asymmetry": 0.27, "isotope": "17O", "quadrupole_coupling_size_MHz": 4.99, "highest_NQR_line_MHz": 1.48}, "Br1": {"Vzz_1e21_V_per_m2": 75.3, "asymmetry": 0.04, "Vzz_axis": "towards a neighbouring C", "isotope": "79Br", "quadrupole_coupling_size_MHz": 562, "highest_NQR_line_MHz": 281}, "Br2": {"Vzz_1e21_V_per_m2": 75.0, "asymmetry": 0.05, "Vzz_axis": "towards a neighbouring C", "isotope": "79Br", "quadrupole_coupling_size_MHz": 560, "highest_NQR_line_MHz": 280}}}, "structure": {"cell": {"a": 13.639, "b": 9.799, "c": 10.915, "beta": 119.9}, "sites": [["C", "4a", 0, 0.0353, 0], ["C", "4a", 0.0145, 0.1751, 0.9939], ["C", "4a", 0.1457, 0.3828, 0.6961], ["C", "4a", 0.1732, 0.1604, 0.8299], ["C", "4a", 0.1926, 0.2419, 0.7291], ["C", "4a", 0.2513, 0.2013, 0.6653], ["C", "4a", 0.2601, 0.3035, 0.5707], ["C", "4a", 0.3062, 0.0664, 0.6806], ["C", "4a", 0.3415, 0.4592, 0.2624], ["C", "4a", 0.3569, 0.3187, 0.2567], ["C", "4a", 0.4138, 0.4677, 0.8847], ["C", "4a", 0.4433, 0.2519, 0.3722], ["H", "4a", 0.0561, 0.0221, 0.594], ["H", "4a", 0.0832, 0.2283, 0.0819], ["H", "4a", 0.2023, 0.2178, 0.9279], ["H", "4a", 0.0825, 0.145, 0.7879], ["H", "4a", 0.1523, 0.4365, 0.7875], ["H", "4a", 0.214, 0.0609, 0.8526], ["H", "4a", 0.2905, -0.0045, 0.7457], ["H", "4a", 0.3004, 0.2629, 0.1615], ["H", "4a", 0.3412, 0.3051, 0.5739], ["H", "4a", 0.2747, 0.0206, 0.5762], ["H", "4a", 0.3977, 0.078, 0.7269], ["H", "4a", 0.4039, 0.3587, 0.891], ["H", "4a", 0.4581, 0.1439, 0.3681], ["P", "4a", 0.219, 0.4667, 0.6143], ["O", "4a", 0.1571, 0.4348, -0.0026], ["Br", "4a", 0.1503, 0.2573, 0.368], ["Br", "4a", 0.4792, 0.1191, 0.062]], "relaxed_in": "r²SCAN+rVV10", "starting_structure": "a measured one from the Crystallography Open Database"}, "ground_state": {"method": "r²SCAN+rVV10", "program": "dft", "energy_above_hull_meV_per_atom": 165, "magnetic_order": "none"}, "notes_on_the_results": {"notes": ["By Löwdin's projections, Br1's p orbital along the axis of Vzz holds 1.22 electrons, and the two across it 1.96 each on average; Br2's p orbital along the axis of Vzz holds 1.23 electrons, and the two across it 1.96 each on average. These counts move charge from anions to cations, so they compare only between sites with like neighbours, and to about 0.03 electron. In our tests such counts followed large changes of a gradient, but not always those of about 10%.", "Where the asymmetry is near 1, Vzz's sign and axis say little."]}, "run_times": {"this_property": ["r²SCAN+rVV10 single point with electric field gradients (58 atoms, 64 k-points): 33 s on 16 vCPUs (AMD EPYC).", "r²SCAN+rVV10 single point (58 atoms, 64 k-points): 38 s on 16 vCPUs (AMD EPYC).", "Together these used 19 vCPU-minutes."]}}